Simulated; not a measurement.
{"formula": "Li4GeRuO6", "space_group": "C2", "property": "a calculation that gave no result", "of": {"calculation": "magnetocrystalline anisotropy", "settings": {"functional": "r2SCAN", "self-consistent": false}}, "method": {"name": "magnetocrystalline anisotropy, for the crystal as relaxed in r²SCAN", "program": "dft"}, "notes": ["The remaining notes are on the crystal's structure and ground state.", "r²SCAN can choose the wrong magnetic order, or give one to a crystal that really has none."], "caution": "The crystal's structure or ground state is in some doubt; see the notes after the results.", "structure": {"cell": {"a": 5.071, "b": 8.764, "c": 5.059, "beta": 109.91}, "sites": [["Li", "2a", 0, 0, 0], ["Li", "2a", 0, 0.3255, 0], ["Li", "2a", 0, 0.6625, 0], ["Li", "2b", 0, 0.1628, 0.5], ["Ge", "2b", 0, 0.4955, 0.5], ["Ru", "2b", 0, 0.8297, 0.5], ["O", "4c", 0.2191, 0.6553, 0.7291], ["O", "4c", 0.2344, 0.4876, 0.276], ["O", "4c", 0.2447, 0.3447, 0.727]], "relaxed_in": "r²SCAN", "starting_structure": "a calculated one from the Open Quantum Materials Database"}, "ground_state": {"method": "r²SCAN", "program": "dft", "energy_above_hull_meV_per_atom": 12, "magnetic_order": "ferromagnetic", "kind_of_order_is_decided_in_this_method": false}, "notes_on_the_results": {"notes": ["The anisotropy is not settled, since second variation couldn't be solved, and self-consistent runs alone aren't made for an order of so low a symmetry. The finest k-mesh has 135 points, with a smearing of 0.05 eV.", "The remaining notes are on the crystal's structure and ground state.", "The magnetic order is undecided, since the lowest states are too close to rank with confidence.", "The gap depends on the order: in r²SCAN and on the same k-points, another state, with opposed spins and no net moment, has a gap that is 0.10 eV wider.", "Without a U, the gap in r²SCAN of a compound with moments on an open d shell can be several times too narrow.", "The ground state leaves out spin–orbit coupling, which is strong on Ru, and can change or remove the moments, and with them the order and any gap."]}, "run_times": {"this_calculation": ["r²SCAN single point with force-theorem magnetic anisotropy, stopped by an error (12 atoms, 135 k-points, spin-polarised): 20 s on 16 vCPUs (Intel Xeon).", "r²SCAN single point (12 atoms, 135 k-points, spin-polarised): 70 s on 4 vCPUs (Intel Xeon).", "pymatgen, Ewald sums of magnetic dipoles: 1 s on 4 vCPUs (Intel Xeon).", "Together these used 10 vCPU-minutes."]}}